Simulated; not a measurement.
{"formula": "MgTi4S8", "space_group": "R-3m", "property": "orbital make-up of the electronic states", "method": {"name": "r²SCAN, with Löwdin's projections of the states", "program": "our DFT code", "known_error": "In our tests on 61 crystals, our DFT code and VASP agreed within 0.05 eV on a centre and 1 point on a share nine times in ten, but another choice of orbitals often changes a share by 10 to 60% of itself, and typically moves a centre by 0.1 eV, or by 0.3 for an early metal's d and 0.7 for a metal's p."}, "notes": ["Our DFT code projects the states on free atoms' orbitals, made orthogonal by Löwdin's method, and our own script averages over energy, so counts and shares are approximate.", "A shell's centre is the mean energy of the middle 80% of its filled states, over all its element's atoms, and its marks are the means around their 10% and 90% points. Its count includes its share of the bonds, so a formally empty shell has one too.", "Energies are from the Fermi level, and states are counted down to −17 eV. A shell may have gaps between its marks, so its centre is a mean and needn't be a level. Weight in a distant band can pull a mark far out, and the centre too.", "Densities of states are of both spins, and are converged to about 5%, except beside narrow peaks and in dips. Those at the Fermi level are averaged over about 0.1 eV, so beside a steep edge they take in its tail.", "The rest of the states lies in shells that aren't named, such as most elements' outer s, or in no orbital, as between the atoms. Most metals' empty p shells aren't projected on, so their neighbours' counts and shares take in part of that weight.", "The remaining notes are on the crystal's structure and ground state.", "Without a U, r²SCAN can turn an insulating sulfide or selenide with moments into a metal, as r²SCAN did GaV₄S₈ in our tests, though most such metals had no gap in HSE06 either.", "r²SCAN can give a metal moments that are too large, or that the real one lacks, and can choose the wrong order."], "structure": {"cell": {"a": 6.849, "c": 18.491}, "sites": [["Mg", "3a", 0, 0, 0], ["Ti", "3b", 0, 0, 0.5], ["Ti", "9d", 0.5, 0, 0.5], ["S", "6c", 0, 0, 0.2425], ["S", "18h", 0.1664, 0.8336, 0.5782]], "relaxed_in": "r²SCAN", "starting_structure": "a calculated one from the Materials Project"}, "values": {"filled_shells": {"Ti 3d": {"electrons_per_atom": 2.7, "centre_eV": -3.53, "lower_mark_eV": null, "upper_mark_eV": -0.5}, "S 3p": {"electrons_per_atom": 4.7, "centre_eV": -3.76, "lower_mark_eV": -5.5, "upper_mark_eV": -2.0}}, "states_at_the_fermi_level_per_eV_per_atom": 0.41, "mean_states_per_eV_per_atom_in_ranges_from_the_fermi_level": {"−1.5 to 0 eV": 0.15, "−0.3 to 0 eV": 0.36, "0 to 0.3 eV": 0.61, "0 to 1.5 eV": 0.9}, "shares_at_the_fermi_level_percent": {"Ti 3d": 80, "S 3p": 14, "the rest": 5}, "states_at_the_fermi_level_per_eV_per_atom_of_its_element": {"Ti 3d": 1.08, "S 3p": 0.095}}, "ground_state": {"method": "r²SCAN", "program": "our DFT code", "energy_above_hull_meV_per_atom": 12, "magnetic_order": "ferromagnetic"}, "notes_on_the_results": {"notes": ["Part of Ti 3d lies far down, among the s bands, which pull its lower mark down to −8.4 eV, so that isn't given as a value.", "Within 1.5 eV of the Fermi level the density of states, per eV and atom and averaged over about 0.1 eV, is highest (1.42) at +1.35 eV. Within 1.5 eV of the Fermi level it is lowest (0.008) at −0.75 eV.", "The remaining notes are on the crystal's structure and ground state.", "Another structure of this formula, one from Alexandria in space group C2/m, lies 10 meV per atom below the crystal."]}, "run_times": {"this_property": ["Our DFT code, r²SCAN single point with density of states (13 atoms, 7×7×7 k-mesh, 12×12×12 k-mesh for the density of states, spin-polarised): 38 s on 16 vCPUs (AMD EPYC)."]}}